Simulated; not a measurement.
{"formula": "In7GaO12", "space_group": "C2/c", "property": "point defect", "of": {"defect": "Ga on In's site", "site": ["In", "4a", 0, 0, 0]}, "method": {"name": "HSE06 supercell at one k-point, with the atoms held where r²SCAN left them after a search in PBEsol, and corrected for its size", "program": "VASP 6.6.1, with our DFT code for the band gap and the permittivities, and pydefect 0.10.1 for the correction", "known_error": "This sort of defect wasn't checked systematically, but donors' levels deeper than 0.1 eV were 0.3 eV from measured ones on average, and anion vacancies' 0.5 eV."}, "notes": ["An electron that might trap itself beside it wasn't sought.", "The remaining notes are on the crystal's structure and ground state.", "The gap of an oxide of Zn, Cd, In or tetravalent Sn in r²SCAN is often half the real one."], "caution": "Some of these results are doubtful; see the notes after them.", "structure": {"cell": {"a": 14.171, "b": 10.045, "c": 10.043, "beta": 134.84}, "sites": [["In", "4a", 0, 0, 0], ["In", "4e", 0, 0.2204, 0.25], ["In", "4e", 0, 0.7093, 0.25], ["In", "8f", 0.2148, 0.2512, 0.7178], ["In", "8f", 0.2446, 0.4973, 0.5299], ["Ga", "4b", 0, 0.5, 0], ["O", "8f", 0.0841, 0.3729, 0.4545], ["O", "8f", 0.098, 0.1341, 0.7419], ["O", "8f", 0.1269, 0.3665, 0.0392], ["O", "8f", 0.1336, 0.4155, 0.7617], ["O", "8f", 0.1346, 0.1396, 0.2293], ["O", "8f", 0.1398, 0.0983, 0.5065]], "relaxed_in": "r²SCAN", "starting_structure": "an ordered model of a disordered alloy, made by putting other elements into a structure from the Materials Project or the Crystallography Open Database and relaxing it with the learned potential PET-OMat"}, "values": {"stable_charges": null, "transition_levels": null}, "ground_state": {"method": "r²SCAN", "program": "our DFT code", "energy_above_hull_meV_per_atom": 19, "magnetic_order": "none"}, "notes_on_the_results": {"notes": ["Charges from +2 to −2 were calculated, in a supercell of 80 atoms whose images lie 10.0 Å apart. There, at one mean-value k-point, away from Γ, VASP relaxed 16 defect structures with PBEsol, and then, with r²SCAN, the best at each charge that the defect held. A relaxation stops, often at its first step in the second functional, once it is predicted to gain under 4 meV more in the first or 8 meV in the second, and that gain is counted. One that runs out of steps may have up to 50 meV left. The size correction (after Kumagai and Oba) uses a static permittivity of 10.8 to 11.0 by axis. Of three sites it is on the one that is lowest at a charge of 0, by 0.03 and 0.03 eV in PBEsol. Its other charges were started only there, and on another site its levels may differ. Of the five sites that In has, only three were calculated.", "VASP then ran HSE06 on two of the defect's structures and on the perfect cell, with the atoms held. Those are the states that were stable in r²SCAN or might become so, and the hybrid hasn't tested any other charge. The valence-band top is the perfect cell's highest level, moved by r²SCAN's step from its k-point to the true top, and the gap of 2.7 eV is HSE06's by our DFT code.", "Its levels in HSE06 aren't settled, since the study in r²SCAN, with self-interaction taken out, traps a hole on it, and the hybrid binds it less than that study does, and by under 0.6 eV if at all, on a structure from that study.", "Counting from the valence-band top, the study from r²SCAN's energies, in the same gap, has (+1/0) at 0.33 eV. That study's energy at a charge of +1 isn't plain r²SCAN's, whose self-interaction tends to spread a carrier. The trapped hole's energy is taken from its orbital, as calculated in the same structure without that carrier. Not all of that study's levels are settled.", "These further numbers aren't settled. By HSE06's own states, at +1 and 0, (+1/0) lies 0.08 eV above the valence-band top."]}, "run_times": {"this_property": ["Our DFT code, r²SCAN single point (40 atoms, 24 k-points): 13 s on 4 vCPUs (AMD EPYC).", "Our DFT code, HSE06 single point with band energies (40 atoms, 3×3×3 k-mesh, bands at 3 k-points): 5.2 min on 32 vCPUs (AMD EPYC).", "Our DFT code, r²SCAN single point with band energies (40 atoms, 32 k-points, bands at 4 k-points): 14 s on 16 vCPUs (AMD EPYC).", "Our DFT code, r²SCAN DFPT Γ-point phonons, permittivity and Born charges with their ground state (40 atoms, 3×3×3 k-mesh, further k-points of its own for the field's response): 6.8 min on 16 vCPUs (AMD EPYC).", "pydefect, finite-size charge corrections, 20 runs: 1 to 4 s each on 4 vCPUs (AMD EPYC), summing to 47 s.", "Its runs, timed or not, include those on the perfect crystal, and the semilocal search for the defect's structures."]}}